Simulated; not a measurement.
{"kind": "the pinning of a ferroelectric domain wall by a point defect", "material": "Hf₀.₅Zr₀.₅O₂ (ordered, in planes that alternate along c)", "phase": "the polar orthorhombic phase (Pca2₁), with its long axis a, its polar and spacer layers of oxygen stacked along b, and its polar axis c. Its non-polar parent is taken as the cubic fluorite", "condition": "on its own relaxed lattice", "wall": "180° wall on (010), with the tetragonal pattern reversed and the polar layers in register, which is locally Pbca", "domains": "B is A under the operation (a,b,−c) about a cation's site of the cubic fluorite. The tetragonal pattern is the oxygen columns' alternating shift along a.", "route": "As the wall moves, the threefold oxygens pass through the cations' plane, into the next tetrahedron along c. A layer that is half switched shears towards the monoclinic phase, and isn't counted as a form of this wall.", "defect": "La in place of Hf paired with a vacancy of O, with a charge of +1", "site": "at (0, 0, 0) and (0.25, −0.25, 0.25) of the non-polar parent's cell. The oxygen's site has 3 cation neighbours in A and 3 in B", "method": "Plane-wave PAW DFT at 0 K, with no applied field and no zero-point energy, in our DFT code, whose builds are named with the runs below. The main method is r²SCAN+rVV10, on whose forces the structures were relaxed. The periodic cell has 168 sites and two walls, and is 35 Å long. Its vectors are held at the clean cell's, midway through a step. The defect repeats every 7.3 Å along the wall, one to 53 Å², and every energy is for that area. A uniform background balances its charge, with no correction. Its images make a charged sheet, whose field can attract a wall that is more polarisable than a domain. One wall was put at 4 places, 5.0 Å apart. At each, the defect began on its own site, wherever the switching had carried that, and its diffusion wasn't searched. Deep in a domain the defect lies 12.0 Å or more from either wall. Each time DFT relaxed it, the learned potential PET-MAD then relaxed 11 shaken copies, and DFT tried the lowest other forms that it found, and those from the wall's other places, if any. PET-MAD also relaxed up to 22 starts each time with one nearby oxygen moved by about 1 Å. DFT tried up to three low forms from those, and any like forms from the other places, short of a hop, which lowered none of the structures. Switching carries one part of the defect along, and a wall that leaves it behind wasn't calculated. A wall's stated distance leaves out any slide or lean of under a fifth of a step. At its lowest place, the host's moves and any empty site count from a clean cell whose wall lies only about there, which can shift them by 0.1 Å or more. A climbing elastic band joins each place to the next. It began on the clean wall's path, and on another too where PET-MAD found a lower one from other orders of the moving rows. The values in r²SCAN, PBEsol, LDA and HSE06 are single points on the main method's structures, stretched to each one's own lattice, which tend to agree better than separate relaxations would. VASP 6.6.1 repeated the main method's points, with its own PAW potentials at 600 eV. Our DFT code's energies are on a shifted 2×2×1 k-mesh, at a cutoff of 540 eV (510 in HSE06). Its search for lower electronic states was on for each of those points, which were closed shells, without spin.", "numerical_checks": "For 55 cases in AlN, GaN and ZnO, a cell of 1.5 or 2 times the area, with longer columns, changed 54 bindings by 0.012 eV on average (7% of their mean size, and 0.15 eV at most, though some under 0.04 eV rose by half or more), and one by 0.22 eV, or 46% (GaN's N vacancy with a charge of +3, which took another form in the wider cell). But the barrier through the defect, less the clean wall's, fell in 46 of the 47 that have one, on average by about 100% of its mean size, and in nine enough to change its sign. For three defects in PbTiO₃, at 2.25 times the area, those two changes were 27% and 87%. For six at HfO₂'s Pbca wall, at twice the area, they were 7% and 104%, and for a charged vacancy the second changed sign. At another of HfO₂'s (010) walls three bindings fell by 8 to 38%, most for a charged vacancy that had held the wall partway through a step. So barriers, and such bindings, hold only for the cell that is named. Other walls of fluorites, and the niobates, hadn't been compared so. In 16 cases VASP's bindings on the same structures differed by 4% on average. Three times as many shaken copies changed none of 15 defects in AlN, HfO₂ and PbTiO₃ by over 1 meV, but shakes can miss a lower form altogether. Only fluorites can have had such starts, and the method says if they did. ", "series": ["The 180° wall on (010), with the tetragonal pattern reversed and the polar layers in register, which is locally Pbca, moving so that the threefold oxygens pass through the cations' plane, into the next tetrahedron along c, in Hf₀.₅Zr₀.₅O₂ (ordered, in planes that alternate along c), on its own relaxed lattice, with a defect at (0, 0, 0) and (0.25, −0.25, 0.25) of the non-polar parent's cell, in a supercell of 168 sites, changing the defect", "The 180° wall on (010), with the tetragonal pattern reversed and the polar layers in register, which is locally Pbca, moving so that the threefold oxygens pass through the cations' plane, into the next tetrahedron along c, with La in place of a cation paired with a vacancy of O, with a charge of +1, at (0, 0, 0) and (0.25, −0.25, 0.25) of the non-polar parent's cell, in a supercell of 168 sites, changing the crystal"], "lab_check": "No measured wall energy, barrier or binding energy was found for HfO₂ or ZrO₂, so these values are unchecked. Of the first twelve 180° walls calculated in Hf₀.₅Zr₀.₅O₂, the main method's lowest is the one that is locally Pbca, which is the one that has been imaged (PMC8814215). That is a weak test, since earlier calculations agree. A preprint's line scans find more La at two of HfO₂'s walls than in the domains (arXiv:2603.15041), and our mark, set beforehand, was that La paired with a vacancy binds by over 0.05 eV at more than half of the walls. It does so at four of the six that were calculated, one of them by only 0.07 eV, and the other two give no binding, since the vacancy hops. That too is weak, as it tests only a sign, and our rule for telling a hop was settled after those runs.", "doubts": ["Some of these results are doubtful; see the notes after them."], "frame": "The wall lies in the xy plane, with the domain A above it and B below, and a step moves it upwards, so that B grows. From the non-polar parent, A's cations are shifted against its anions towards +x, and B's towards −x, and at a 90° wall both towards +z as well. A row is a line of atoms along x.", "meanings": "The binding energy is how far the lowest of the wall's places lies below the defect deep in the domain that it prefers. It's about zero or negative for a defect that repels the wall. It's counted from the named site, and another may be far lower even in a domain. The highest climb is the largest rise from any place to a later one as the wall passes, where steps beyond those calculated are taken to have the clean barrier.", "binding_energy_eV": {"r²SCAN+rVV10": 0.07, "r²SCAN": 0.069, "PBEsol": 0.066, "LDA": 0.065, "HSE06": 0.063, "r²SCAN+rVV10 in VASP": 0.065}, "energy_deep_in_B_less_that_deep_in_A_eV": {"r²SCAN+rVV10": 0.001, "r²SCAN": 0.001, "PBEsol": 0.001, "LDA": 0.001, "HSE06": 0.001, "r²SCAN+rVV10 in VASP": 0.0}, "clean_wall's_barrier_eV": {"r²SCAN+rVV10": 0.743, "r²SCAN": 0.774, "PBEsol": 0.729, "LDA": 0.766, "HSE06": 0.849, "r²SCAN+rVV10 in VASP": 0.757}, "barrier_of_the_step_through_the_defect_upwards_and_downwards_eV": {"r²SCAN+rVV10": [0.91, 0.712], "r²SCAN": [0.906, 0.718], "PBEsol": [0.872, 0.694], "LDA": [0.93, 0.746], "HSE06": [0.938, 0.764], "r²SCAN+rVV10 in VASP": [0.937, 0.742]}, "highest_climb_to_pass_the_defect_upwards_and_downwards_eV": {"r²SCAN+rVV10": [0.992, 0.922], "r²SCAN": [1.019, 0.95], "PBEsol": [0.956, 0.889], "LDA": [0.992, 0.926], "HSE06": [1.083, 1.019], "r²SCAN+rVV10 in VASP": [1.001, 0.936]}, "agreement": "The methods agree on the sign of the defect's binding energy to the wall, and span 10% of the largest value. The methods agree on the sign of the barrier of the step through the defect, as the mean of its two directions, less the clean wall's, and span 97% of the largest value. The methods agree on the sign of the highest climb to pass the defect, in the harder direction, less the clean wall's barrier, and span 9% of the largest value.", "as_the_wall_passes": {"states": ["defect deep in A", "wall 8.2 Å below the pair's middle", "top of band 1", "wall 3.2 Å below the pair's middle", "top of band 2", "wall 1.9 Å above the pair's middle", "top of band 3", "wall 6.9 Å above the pair's middle", "defect deep in B"], "energies_eV": {"r²SCAN+rVV10": [0.0, -0.013, 0.726, -0.07, 0.84, 0.128, 0.922, 0.024, 0.001], "r²SCAN": [0.0, -0.014, 0.759, -0.069, 0.838, 0.119, 0.95, 0.027, 0.001], "PBEsol": [0.0, -0.012, 0.709, -0.066, 0.806, 0.112, 0.89, 0.025, 0.001], "LDA": [0.0, -0.011, 0.742, -0.065, 0.864, 0.119, 0.927, 0.023, 0.001], "HSE06": [0.0, -0.014, 0.835, -0.063, 0.875, 0.11, 1.02, 0.031, 0.001], "r²SCAN+rVV10 in VASP": [0.0, -0.012, 0.741, -0.065, 0.872, 0.129, 0.936, 0.024, 0.0]}}, "in_r²SCAN+rVV10": {"clean_wall_energy_mJ_per_m2": -31, "single_domain": {"lattice_Å": {"a": 5.251, "b": 5.039, "c": 5.063}, "change_of_polarisation_as_the_wall_passes_by_Berry_phases_µC_per_cm2": 134.4}, "deep_in_A": {"La in place of Hf": {"distances_to_the_nearest_counter_ions_Å": [2.21, 2.25, 2.36, 2.37, 2.4, 2.44, 3.04, 3.17], "Bader_charge": 2.11}, "a vacancy of O": {"distances_of_the_nearest_counter_ions_from_the_empty_site_Å": [2.14, 2.34, 2.39, 3.29]}, "from_the_first_part_to_the_second_Å": [0.69, 1.81, -0.92], "furthest_move_of_a_host_atom": "Hf, by 0.30 Å"}, "deep_in_B": {"La in place of Hf": {"distances_to_the_nearest_counter_ions_Å": [2.21, 2.25, 2.36, 2.37, 2.4, 2.44, 3.04, 3.17], "Bader_charge": 2.11}, "a vacancy of O": {"distances_of_the_nearest_counter_ions_from_the_empty_site_Å": [2.14, 2.34, 2.4, 3.28]}, "from_the_first_part_to_the_second_Å": [-0.69, 1.81, -0.92], "furthest_move_of_a_host_atom": "Hf, by 0.30 Å"}, "at_the_lowest_of_the_wall's_places": {"La in place of Hf": {"distances_to_the_nearest_counter_ions_Å": [2.21, 2.25, 2.36, 2.38, 2.41, 2.43, 3.11, 3.14], "Bader_charge": 2.11}, "a vacancy of O": {"distances_of_the_nearest_counter_ions_from_the_empty_site_Å": [2.15, 2.35, 2.42, 3.34]}, "from_the_first_part_to_the_second_Å": [0.62, 1.85, -0.91], "furthest_move_of_a_host_atom": "Hf, by 0.31 Å"}}, "from_the_last_filled_level_to_the_first_empty_one_on_the_k-mesh_deep_in_A_deep_in_B_and_at_the_lowest_place_eV": {"about": "The charged sheet bends the bands across this cell, which can narrow these by 1 eV or more, and in a squat cell its images can widen them. So they're neither the crystal's gap nor a lone defect's level.", "r²SCAN+rVV10": [3.41, 3.41, 3.3], "HSE06": [4.46, 4.46, 4.36], "with_the_walls_and_no_defect": {"r²SCAN+rVV10": 4.6, "HSE06": 5.72}}, "structure_in_r²SCAN+rVV10": {"about": "The atoms within 3.9 Å of the first-named part of the defect at the lowest of the wall's places, in Å from it.", "atoms": ["La 0.000 0.000 0.000", "O 0.668 -0.786 -1.953", "O -1.304 -1.379 1.207", "O 1.335 1.288 1.458", "O 1.290 -1.609 1.195", "O -2.120 0.640 -0.956", "O -1.331 1.390 1.482", "O 2.922 0.614 -0.886", "O -1.830 -1.989 -1.605", "Zr -2.595 2.363 0.094", "O 0.475 -3.384 -0.902", "Zr 2.530 -0.256 2.478", "Zr -2.554 -0.227 2.508", "O 0.684 -0.784 3.445", "Hf 0.005 -2.583 2.531", "Zr 2.691 2.424 0.211", "Hf -0.001 2.712 2.444", "Zr 2.504 -0.273 -2.679", "Zr -2.372 -2.827 0.211", "Zr -2.585 -0.293 -2.668", "Hf -0.040 -2.565 -2.715", "Zr 2.468 -2.888 0.094"]}, "notes_on_the_results": {"doubts": ["Deep in A the search also found a form that is 0.79 eV lower in r²SCAN+rVV10. It isn't counted, since an atom had hopped or too much of the host had moved, so the form that is counted is only metastable.", "Deep in B the search also found a form that is 0.80 eV lower in r²SCAN+rVV10. It isn't counted, since an atom had hopped or too much of the host had moved, so the form that is counted is only metastable.", "Beside the wall the search also found a form that is 0.69 eV under the lowest place in r²SCAN+rVV10. It isn't counted, since an atom had hopped or too much of the host had moved."]}, "run_times": ["r²SCAN+rVV10 relaxation of the unit cell in our DFT code, with starts or steps proposed by the learned potential PET-MAD, and its Berry phases (12 atoms): 55 s on 8 vCPUs (AMD EPYC).", "r²SCAN+rVV10 relaxations and elastic bands of a clean wall in our DFT code, with starts or steps proposed by the learned potential PET-MAD (84 atoms): 2,424 s on 8 vCPUs (AMD EPYC).", "r²SCAN+rVV10 single points in our DFT code, with a search for lower electronic states (84 atoms): 437 s on 8 vCPUs (AMD EPYC).", "r²SCAN+rVV10 relaxations and elastic bands of the clean wall in the defect's cell, in our DFT code, with starts or steps proposed by the learned potential PET-MAD (168 atoms): 2,375 s on 16 vCPUs (AMD EPYC).", "r²SCAN+rVV10 relaxations of the defect with the wall at one place, in our DFT code, with starts or steps proposed by the learned potential PET-MAD, 5 runs (167 atoms): 203 to 460 s each on 16 vCPUs (AMD EPYC).", "r²SCAN+rVV10 relaxations of the defect with the wall at one place, in our DFT code, with starts or steps proposed by the learned potential PET-MAD (167 atoms): 306 s on 8 vCPUs (AMD EPYC).", "r²SCAN+rVV10 relaxations in our DFT code, where the defect's forms at the wall's places differed, from each other's: 6 s on 16 vCPUs (AMD EPYC).", "a search by the learned potential PET-MAD for forms of the defect with one anion moved far, and r²SCAN+rVV10 relaxations in our DFT code of any low ones, 6 runs (167 atoms): 233 to 832 s each on 16 vCPUs (AMD EPYC, Intel Xeon, Intel Xeon 6975P-C).", "r²SCAN+rVV10 elastic bands of one step of the wall, in our DFT code, with starts or steps proposed by the learned potential PET-MAD, 3 runs (167 atoms): 1,072 to 1,711 s each on 16 vCPUs (AMD EPYC, Intel Xeon).", "r²SCAN+rVV10 single points in our DFT code, with a search for lower electronic states, 2 runs (167 to 168 atoms): 890 to 1,589 s each on 16 vCPUs (AMD EPYC).", "r²SCAN relaxation of the unit cell in our DFT code, with starts or steps proposed by the learned potential PET-MAD, and its Berry phases (12 atoms): 61 s on 8 vCPUs (AMD EPYC).", "r²SCAN single points in our DFT code, with a search for lower electronic states, 2 runs (167 to 168 atoms): 510 to 1,463 s each on 16 vCPUs (AMD EPYC).", "PBEsol relaxation of the unit cell in our DFT code, with starts or steps proposed by the learned potential PET-MAD, and its Berry phases (12 atoms): 62 s on 8 vCPUs (AMD EPYC).", "PBEsol single points in our DFT code, with a search for lower electronic states, 2 runs (167 to 168 atoms): 117 to 377 s each on 16 vCPUs (AMD EPYC).", "LDA relaxation of the unit cell in our DFT code, with starts or steps proposed by the learned potential PET-MAD, and its Berry phases (12 atoms): 55 s on 8 vCPUs (AMD EPYC).", "LDA single points in our DFT code, with a search for lower electronic states, 2 runs (167 to 168 atoms): 130 to 308 s each on 16 vCPUs (AMD EPYC).", "HSE06 relaxation of the unit cell in our DFT code, with starts or steps proposed by the learned potential PET-MAD (12 atoms): 60 s on 8 vCPUs (AMD EPYC).", "HSE06 single points in our DFT code, with a search for lower electronic states, 2 runs (167 to 168 atoms): 93 to 168 s each on one H200."]}